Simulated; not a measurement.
{"formula": "Mg2Ir5ZnB2", "space_group": "P4/mbm", "property": "Seebeck coefficient against doping and temperature", "of": {"carriers": "holes"}, "method": {"name": "Boltzmann equation at a constant relaxation time, on r²SCAN's bands with spin–orbit coupling", "program": "The DFT code and BoltzTraP2 26.3.1", "known_error": "In our tests on six undoped semimetals at 300 K, it had the wrong sign in four, and missed the measured coefficients by 9 to 177 μV/K. In later tests with the DFT code on ScAs and WSi₂, whose bands overlap by over 1 eV, it had the right signs, and missed their small coefficients by up to 7 μV/K. Our only test on a doped crystal whose bands overlap by over 0.1 eV in r²SCAN was Cu₃SbSe₄, which is really a semiconductor, and there it missed measured coefficients by up to 340 μV/K."}, "notes": ["Each mass is that of one parabolic band with as many holes and the same conductivity or Seebeck coefficient. Those are of the holes alone, and count the undoped crystal's own among them.", "The values without an axis are for grains of all orientations side by side.", "While one sign of carrier conducts, the coefficient depends on how the relaxation time changes with energy, and not on its length. The second set of values has scattering in proportion to the density of states, which in doped crystals missed measurements by more, nearly always falling short, and sometimes had the wrong sign. Among undoped semimetals it had the measured sign in CoSi, NbP, NbAs, TaAs and ScAs, but on r²SCAN's bands not in Fe₂VAl.", "Doping only moves the Fermi level in the static crystal's bands, which is crude at 10²¹ per cm³. Phonon drag and polarons are left out, and whether the crystal can be so doped or so heated isn't calculated."], "caution": "Some of these results are doubtful; see the notes after them.", "values": {"seebeck_coefficient_microvolt_per_K": null}, "structure": {"cell": {"a": 9.39, "c": 2.919}, "sites": [["Mg", "4g", 0.1767, 0.6767, 0], ["Ir", "2c", 0, 0.5, 0.5], ["Ir", "8j", 0.0707, 0.2152, 0.5], ["Zn", "2a", 0, 0, 0], ["B", "4g", 0.373, 0.873, 0]], "relaxed_in": "r²SCAN", "starting_structure": "a calculated one from the Materials Project"}, "ground_state": {"method": "r²SCAN", "program": "dft", "energy_above_hull_meV_per_atom": 0, "magnetic_order": "none"}, "notes_on_the_results": {"notes": ["The interpolation puts a band edge 61 meV beyond every calculated level, which is more than our check allows. So the figures are only a guide, and aren't counted as this crystal's values.", "The undoped crystal's own electrons and holes change the coefficient by 10 μV/K or more up to 10²¹ per cm³ at 300 K, up to 10²¹ at 600 K and up to 10²¹ at 900 K, and the second set's often at heavier doping and lower temperature too. Those values hang on the overlap, and on giving electrons and holes the same relaxation time. r²SCAN can close a real gap.", "The bands have an overlap of 1.85 eV, against an overlap of 1.91 eV without spin–orbit coupling. A narrow gap or an overlap can change much with the method, and these results with it.", "Within 0.3 eV of their top, the valence bands have maxima at Z (one valley), at A (one valley, 0.10 eV lower), at R (2 valleys, 0.12 eV lower) and at a point near k = (0.25, 0.23, 0.48) (4 valleys, 0.15 eV lower). Here k is in the reciprocal axes of the conventional cell. Valleys with a barrier of under 15 meV between them count as one.", "BoltzTraP2 interpolated the bands from 658 k-points that symmetry leaves distinct, and misses further points in and around the overlap by about 6 meV.", "If the real crystal has a gap, even HSE06 may leave it too narrow or closed, since the structure was relaxed without one, which can move the bonds that set it.", "The undoped values hang on the overlap, and the coefficient above all on the assumption that electrons and holes have the same relaxation time. At 300, 600 and 900 K the two sets disagree even in its sign, so the bands alone don't settle it.", "The highest power factor is sought among the dopings of 10¹⁷ to 10²¹ per cm³ that give the coefficient the carriers' own sign, and leave the Fermi level within 0.5 eV of the overlap. At 900 K it is still rising at one of those limits. At 300, 600 and 900 K its coefficient is under 100 μV/K in size, so the carriers' own conduction of heat would leave a poor thermoelectric."]}, "run_times": {"this_property": ["r²SCAN+SOC single point with band energies, 6 runs (20 atoms, 224 k-points): from 36 s (bands at 27 k-points) to 90 s (bands at 133 k-points) on 16 vCPUs (AMD EPYC), summing to 7.1 min.", "BoltzTraP2, band interpolation and Boltzmann transport (20 atoms, 28 bands, 658 irreducible k-points): 17 s on 4 vCPUs (AMD EPYC).", "BoltzTraP2, band interpolation and search for valleys (20 atoms, 28 bands, 658 irreducible k-points): 9 s on 4 vCPUs (AMD EPYC).", "Together these used 1.9 vCPU-hours."]}}